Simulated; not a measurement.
{"formula": "CaY3Cu4", "space_group": "R-3m", "property": "optical response and colour of a metal", "method": {"name": "r²SCAN", "program": "dft", "known_error": "In our tests on 21 metals, its reflectance near 633 nm missed the measured one by 4 percentage points in the median, but by 19 to 28 in copper, TiN and AuAl₂, and in an earlier test by 38 in VN."}, "notes": ["The spectrum is that of independent particles, without local fields or spin–orbit coupling. The free electrons' damping isn't calculated, but taken as 0.1 eV. The transitions between bands are smeared by 0.1 eV, and their lifetimes, which would smooth peaks and dips, are left out.", "A reflectance is a flat surface's at normal incidence, and the colour is that of its mirror reflection in daylight. They and ε are means over polarisations. The film is free-standing and has that mean ε, and the sunlight is AM1.5G. The sphere is far smaller than the wavelength, and a value for a range is a mean over photon energy. The dip is the lowest clear local minimum from 390 to 750 nm, and its place is only rough.", "r²SCAN puts the filled d bands of Cu too high, so any transitions from them begin too low, in a true metal by some tenths of an eV.", "The lowest plasmon is taken as the first energy at which ε₁ rises through zero with an ε₂ under 2, or under 5 if that zero is sharp. The strongest peak of energy loss can lie far higher. Over 8 eV ε₁ often grazes zero, so the plasmon can be many eV wide, and another zero could have counted. Its energy hasn't been tested against measurement."], "values": {"unscreened_plasma_energy_of_free_electrons_eV": 4.89, "least_unscreened_plasma_energy_over_polarisations_eV": 4.62, "polarisation_of_plasmon_and_onset": "none, as they are those of the mean ε", "lowest_plasmon_eV": 10.28, "interband_onset_eV": null, "reflectance_percent": {"450 nm": 31, "550 nm": 37, "633 nm": 50, "650 nm": 58}, "permittivity_at_633_nm": {"ε1": -3.1, "ε2": 4.4}, "dip_in_reflectance": {"wavelength_nm": 430, "reflectance_percent": 29}, "interband_ε2": {"0.5 eV": 60, "0.75 eV": 44, "1 eV": 21, "1.25 eV": 11, "1.5 eV": 6.3, "2 eV": 4.4, "3 eV": 6.7, "5 eV": 7.6}, "plasmonic_quality_−ε1/ε2_at_633_nm": 0.7, "colour_CIELAB": {"L*": 68, "a*": 4, "b*": 9, "C*": 9}, "sunlight_absorbed_by_an_opaque_piece_percent": 37, "daylight_through_a_10_nm_film_percent": 54, "width_of_hyperbolic_range_eV": 0.0, "absorption_of_a_small_sphere_in_water_um2_per_um3": {"400 to 700 nm": 32, "700 to 1350 nm": 5.9}, "mean_interband_ε2_from_800_to_2500_nm": 26}, "structure": {"cell": {"a": 4.903, "c": 24.126}, "sites": [["Ca", "3a", 0, 0, 0], ["Y", "3b", 0, 0, 0.5], ["Y", "6c", 0, 0, 0.2514], ["Cu", "6c", 0, 0, 0.129], ["Cu", "6c", 0, 0, 0.3784]], "relaxed_in": "r²SCAN", "starting_structure": "a calculated one from the Alexandria database"}, "ground_state": {"method": "r²SCAN", "program": "dft", "energy_above_hull_meV_per_atom": 51, "magnetic_order": "none"}, "notes_on_the_results": {"notes": ["The free electrons' plasma energy is 4.89 eV (5.0 across c and 4.6 along c). The mean ε₁ first rises through zero at 2.48 eV, but with an ε₂ of 6.8 that is too damped to count as a plasmon. The lowest zero that is sharp, or has little loss, is the plasmon at 10.28 eV.", "Up to 8 eV, the mean ε₂ of the transitions between bands has a local peak of 10 at 4.3 eV. It is already over 1 at 0.3 eV, the lowest energy that is looked at, so no onset is given. A clear window, in which it stays under 1 just above the plasmon, is looked for only where the plasmon lies under 5 eV.", "At 633 nm, depending on the polarisation, it reflects 48% across c and 54% along c, a contrast of 6 points.", "Between 0.5 and 5 eV, a small sphere of it in water absorbs with its most prominent peak at 1.93 eV, where its cross-section for each volume is 48 μm² per μm³ and ε is −3.4 + 4.3i for the polarisation that absorbs most. By 5 eV that cross-section has risen further, to 70. The sphere's plasmon needs ε₁ near −3.5 and a small ε₂.", "From 2.42 eV to 2.63 eV, ε₁ is negative for one polarisation and positive for another. But to count as hyperbolic it has to be larger in size than ε₂ in both, and no such range is 0.05 eV wide. Within that stretch it comes nearest at 2.58 eV, where ε is 0.30 + 6.7i across c and −0.30 + 6.4i along c."]}, "run_times": {"this_property": ["r²SCAN single point with independent-particle optics (8 atoms, 392 k-points, 129 bands, k·p interpolation between the k-points): 86 s on 4 vCPUs (AMD EPYC)."]}}